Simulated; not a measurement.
{"formula": "CuP2", "space_group": "P2_1/c", "property": "the gap in a hybrid whose share of exact exchange follows the crystal's screening", "method": {"name": "a dielectric-dependent hybrid, starting from the crystal as relaxed in r²SCAN", "program": "dft", "run_in": "DD-r²SCANH with spin–orbit coupling", "in_general": "DD-r²SCANH is r²SCAN with a share 1/ε∞ of exact exchange at every range. Elements beyond Ni bring spin–orbit coupling, except beside some lanthanides. Zero-point motion, narrowing wide gaps by up to 1 eV, is omitted. Allowing for both, over 39 solids (Riemelmoser et al., 2026, Nat. Commun. 17, 8323) its mean error was 0.1 eV for gaps under 4.5 eV and 0.4 above. HSE06 rivals it only below 2 eV. The DFT code gives the permittivity and the levels, and our own scripts find the band edges among them.", "caveats": ["This hybrid has no fitted number, but its authors chose r²SCAN as its base by agreement with measured band gaps, and this crystal may have been among those compared."]}, "notes": ["The DFT code calculated the crystal as relaxed in r²SCAN, with no atom moved, in the dielectric-dependent hybrid DD-r²SCANH, which here is r²SCAN with 6.9% exact exchange at every range."], "values": {"band_gap_by_DD-r²SCANH_in_eV": 1.35, "excess_of_the_least_direct_gap_over_the_band_gap_by_DD-r²SCANH_in_eV": 0.01, "electronic_permittivity_by_r²SCAN": 14.5}, "structure": {"cell": {"a": 5.769, "b": 4.793, "c": 7.506, "beta": 112.53}, "sites": [["Cu", "4e", 0.1459, 0.0398, 0.42], ["P", "4e", 0.2448, 0.7202, 0.6996], ["P", "4e", 0.4072, 0.1164, 0.0807]], "relaxed_in": "r²SCAN", "starting_structure": "a measured one from the Crystallography Open Database"}, "notes_on_the_results": {"notes": ["That share is the inverse of the electronic permittivity, which by perturbation theory in r²SCAN is 14.5, the mean of the principal values 13.9, 14.6 and 15.1.", "Band gap in DD-r²SCANH, with spin–orbit coupling: 1.35 eV, indirect, from a point near k = (0.02, 0, −0.23) to a point near k = (0.07, 0, 0.19). At their nearest, the two edges' k-points lie 0.10 Å⁻¹ apart. The least direct gap is 1.37 eV, at a point near k = (0, 0, 0.19). Without the coupling the band gap is 1.36 eV. The change that the coupling makes was found on a coarser k-mesh. Here k is in the reciprocal axes of the conventional cell."]}, "run_times": {"this_calculation": ["r²SCAN DFPT permittivity and Born charges with their ground state (12 atoms, 120 k-points, further k-points of its own for the field's response): 61 s on 16 vCPUs (AMD EPYC).", "r²SCAN-based global hybrid single point with band energies, 2 runs (12 atoms, bands at 10 k-points): 1.9 min (80 k-points) and 2.4 min (48 k-points) on 16 vCPUs.", "r²SCAN+SOC single point with band energies (12 atoms, 36 k-points, with a search for the band edges over many further k-points): 9 s on 16 vCPUs (Intel Xeon).", "r²SCAN-based global hybrid+SOC single point with band energies (12 atoms, 48 k-points, bands at 4 k-points): 15 min on 16 vCPUs (Intel Xeon).", "Together these used 5.5 vCPU-hours."]}}